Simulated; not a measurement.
{"molecule": "Ir(acac)2", "what": "The cross section and rate for the ionisation of bis(acetylacetonato)iridium by electrons, with its polarisability, in the gas", "formula": "C10H14IrO4", "ligands": {"acac": "acetylacetonato"}, "about": "Each species is calculated as one molecule in vacuum, in its lowest form found. Molecules are chosen to fill series, and some have never been made.", "series": ["The ions of M(acac)2, in the gas", "The ions of IrX2, in the gas", "The ions of Ir(acac)ₙ, in the gas"], "method": {"structure": "The lowest form found of the neutral, a doublet, from starts that the learned potential OrbMol-v2 proposed. It was relaxed in ωB97X-D3(BJ), in PySCF.", "cross_section": "The binary-encounter-Bethe (BEB) model of Kim and Rudd (Phys. Rev. A 50, 3954), a formula with no fitted constant, on the binding and kinetic energies of Hartree–Fock orbitals from PySCF 2.15.1. Those are in def2-TZVP. The level with the largest share (98%) of the orbital that ωB97X-D3(BJ)'s ion lacks is moved to ωB97M-V's vertical ionisation energy, as is any that lies above that, and the others keep Hartree–Fock's energies, which are often too deep. The rates depend strongly on those levels, so they're rougher than the peak. It's the total over all the ions that a collision gives, but leaves out excitation followed by autoionisation. Orbitals of like energies are listed together. Atoms beyond Ne have that basis uncontracted, and SBKJC core potentials, after Huo and Kim (Chem. Phys. Lett. 319, 576). Ionisation from those cores is left out.", "on_G₀W₀'s_levels": "The same sum, on ωB97X-D3(BJ)'s orbitals in that basis, with their binding energies from PySCF's G₀W₀ (density-fitted, by analytic continuation), and with no level moved. Each estimates a band of the photoelectron spectrum, without spin–orbit coupling, though beyond about 20 eV a real band often breaks up into satellites. Levels that DFT puts deeper than 40 eV only keep DFT's energies, and are marked so. A level's make-up is Löwdin's, in the free atoms' orbitals. Each spin has levels of its own, which only roughly stand for the ion's multiplets.", "dipole_and_polarisability": "ωB97M-V without its VV10 term, in PySCF, with all electrons in x2c-TZVPPall and diffuse functions. The polarisability is the electronic part alone, from the dipole in small static fields."}, "checks_against_measurements": ["On 1 measured peak cross section of a transition metal's compound, BEB on Hartree–Fock's levels is off by 0.30 Å² (2.0%), but that is too few to judge. BEB on G₀W₀'s levels is off by 9.7%.", "The rates, and the cross sections away from the peak, aren't checked.", "On 23 measured first photoelectron bands of transition metals' compounds (mostly closed shells), G₀W₀ is off by a mean of 0.25 eV (2.6%) and at most 0.7 eV, which passes the limit of 5% that was set beforehand. Their deeper levels aren't checked.", "On 16 measured polarisabilities (of hydrides, halides, three metallocenes and OsO4), ωB97M-V is off by a mean of 0.31 Å³ (3.6%), which passes the limit of 6% that was set beforehand, as do its trends. It had no case like this one, so this counts as unchecked."], "doubts": ["Some of these results are doubtful; see the notes after them."], "vertical_ionisation_energy_eV": {"ωB97M-V": 6.98, "PBE0-D3(BJ)": 6.93, "r²SCAN-D4": 6.76, "B2GP-PLYP-D3(BJ)": 7.09}, "Hartree–Fock_orbitals_[binding_eV,kinetic_eV,electrons]": [[8.5, 50.2, 1], [8.6, 60.8, 1, "moved to the ionisation energy"], [8.8, 48.0, 1], [9.3, 36.8, 3], [9.3, 50.4, 1], [9.5, 65.5, 2], [10.1, 69.9, 1], [11.3, 53.2, 1], [11.7, 59.8, 2], [12.6, 57.2, 4], [13.8, 48.8, 2], [14.1, 49.0, 2], [14.4, 38.8, 3], [14.5, 42.6, 2], [14.8, 37.3, 1], [14.9, 32.8, 4], [15.0, 46.7, 2], [15.3, 29.9, 4], [15.7, 39.4, 2], [16.2, 31.8, 3], [16.4, 35.7, 1], [16.4, 48.1, 4], [16.7, 32.4, 3], [17.0, 35.9, 1], [18.0, 36.9, 2], [18.5, 38.9, 2], [18.6, 50.2, 2], [19.2, 48.9, 2], [19.5, 55.0, 2], [21.0, 51.4, 2], [22.0, 47.6, 4], [26.0, 37.6, 4], [27.6, 40.2, 4], [29.0, 44.8, 4], [37.5, 70.4, 8], [64.2, 60.5, 2], [66.0, 60.1, 3], [67.4, 60.1, 1], [113.1, 45.7, 2], [306.6, 435.9, 20], [559.4, 794.4, 8]], "BEB_cross_section_Å²": {"8 eV": 0.0988, "10 eV": 0.719, "12 eV": 2.05, "15 eV": 4.47, "20 eV": 10.9, "30 eV": 21.3, "50 eV": 30.7, "70 eV": 33.3, "100 eV": 33.2, "200 eV": 27.3, "500 eV": 16.5, "1000 eV": 10.1}, "its_peak": {"eV": 82, "Å²": 33.6}, "BEB_rate_coefficient_for_Maxwellian_electrons_m³_per_s": {"kT = 2 eV": {"value": 1.1e-15, "with_the_methods'_highest_and_lowest_ionisation_energies": [1.1e-15, 1.2e-15]}, "kT = 3 eV": {"value": 7.2e-15, "with_the_methods'_highest_and_lowest_ionisation_energies": [7.2e-15, 7.4e-15]}, "kT = 5 eV": {"value": 4.2e-14, "with_the_methods'_highest_and_lowest_ionisation_energies": [4.2e-14, 4.3e-14]}, "kT = 10 eV": {"value": 2.2e-13, "with_the_methods'_highest_and_lowest_ionisation_energies": [2.2e-13, 2.2e-13]}}, "on_G₀W₀'s_levels": {"G₀W₀_levels_[binding_eV,kinetic_eV,electrons,make-up]": [[7.0, 57.5, 1, "78% Ir 5d"], [7.3, 48.1, 1, "77% Ir 5d, 21% Ir 6s"], [7.3, 69.0, 1, "75% Ir 5d, 20% O 2p"], [7.5, 59.1, 1, "79% Ir 5d"], [7.6, 59.1, 1, "35% O 2p, 33% Ir 5d"], [7.8, 59.2, 2, "74% Ir 5d"], [8.9, 40.8, 3, "63% C 2p, 30% O 2p"], [9.5, 45.9, 1, "51% Ir 5d, 43% C 2p"], [10.1, 62.9, 2, "65% O 2p, 30% C 2p"], [11.0, 60.4, 4, "59% O 2p, 28% C 2p"], [12.2, 51.0, 3, "46% O 2p, 27% C 2p"], [12.4, 49.5, 1, "56% O 2p, 29% C 2p"], [12.9, 44.2, 2, "42% O 2p, 28% C 2p"], [13.1, 38.7, 3, "42% C 2p, 32% O 2p"], [13.3, 38.3, 1, "39% C 2p, 25% O 2p"], [13.6, 49.5, 2, "44% C 2p, 32% O 2p"], [13.8, 34.9, 4, "55% C 2p, 32% H 1s"], [14.3, 30.6, 4, "56% C 2p, 35% H 1s"], [14.3, 39.9, 2, "51% C 2p, 24% H 1s"], [14.4, 48.1, 2, "52% C 2p, 34% O 2p"], [14.7, 44.8, 2, "51% C 2p, 35% O 2p"], [15.0, 32.7, 6, "56% C 2p, 22% O 2p"], [15.2, 33.6, 2, "56% C 2p, 26% O 2p"], [16.2, 36.6, 4, "52% C 2p, 20% O 2p"], [16.5, 50.8, 2, "46% O 2p, 38% C 2p"], [17.0, 49.1, 2, "41% C 2p, 38% O 2p"], [17.2, 56.0, 2, "38% O 2p, 20% C 2p"], [18.4, 51.9, 2, "49% O 2p"], [19.3, 48.3, 4, "35% C 2p, 27% C 2s"], [22.6, 38.6, 4, "44% C 2s, 30% C 2p"], [23.9, 41.3, 4, "48% C 2s, 22% C 2p"], [24.6, 45.7, 4, "55% C 2s, 21% C 2p"], [31.6, 71.1, 8, "58% O 2s"], [58.6, 60.7, 4, "99% Ir 5p", "DFT's"], [59.5, 60.5, 2, "98% Ir 5p", "DFT's"], [102.1, 46.8, 2, "99% Ir 5s", "DFT's"], [280.5, 435.4, 20, "99% C 1s", "DFT's"], [523.3, 793.8, 8, "100% O 1s", "DFT's"]], "BEB_cross_section_Å²": {"8 eV": 0.343, "10 eV": 1.88, "12 eV": 3.9, "15 eV": 7.75, "20 eV": 16.2, "30 eV": 28.2, "50 eV": 38.3, "70 eV": 40.7, "100 eV": 39.9, "200 eV": 32.2, "500 eV": 19.2, "1000 eV": 11.7}, "its_peak": {"eV": 76, "Å²": 40.8}, "BEB_rate_coefficient_for_Maxwellian_electrons_m³_per_s": {"kT = 2 eV": 2.2e-15, "kT = 3 eV": 1.3e-14, "kT = 5 eV": 6.6e-14, "kT = 10 eV": 3e-13}, "agreement": "Its first level, at 6.96 eV, is 3% below ωB97M-V's vertical ionisation energy without its spin–orbit shift. Its peak is 21% above that on Hartree–Fock's levels, and its rate at kT = 3 eV is 76% above theirs."}, "in_ωB97M-V": {"dipole_moment_D": 0.0, "mean_polarisability_Å³": 27.9}, "atoms_in_ωB97X-D3(BJ)_Å": "Ir 0.000 0.000 0.000; C -1.764 -1.535 3.568; C -0.716 -1.271 2.516; O -1.120 -0.543 1.545; C 0.573 -1.809 2.658; C 1.637 -1.639 1.758; C 2.973 -2.280 2.040; O 1.597 -0.968 0.671; H -1.386 -2.163 4.385; H -2.629 -2.028 3.098; H -2.116 -0.575 3.975; H 0.764 -2.413 3.545; H 3.745 -1.497 2.084; H 2.974 -2.847 2.980; H 3.234 -2.950 1.207; C -2.973 2.281 -2.040; C -1.637 1.640 -1.758; O -1.597 0.969 -0.670; C -0.573 1.810 -2.657; C 0.716 1.271 -2.516; C 1.764 1.536 -3.567; O 1.120 0.544 -1.545; H -2.974 2.847 -2.980; H -3.233 2.952 -1.207; H -3.745 1.498 -2.083; H -0.764 2.413 -3.545; H 2.115 0.576 -3.975; H 2.630 2.028 -3.097; H 1.387 2.165 -4.384", "notes_on_the_results": {"doubts": ["In r²SCAN-D4, Ir(acac)2⁺ at the neutral's structure slid away from the electronic state that it started in."]}, "run_times": ["ωB97X-D3(BJ) relaxations of a neutral species, with its vibrations, and its single points in four functionals and with spin–orbit coupling, and its ions at that structure, its Hartree–Fock orbitals and its dipole in small fields, in PySCF (29 atoms): 5,769 s on 16 vCPUs (AMD EPYC).", "ωB97X-D3(BJ) single points of a neutral and its cation, with the neutral's Hartree–Fock orbitals and G0W0 levels, in PySCF (29 atoms): 1,629 s on 32 vCPUs (Intel Xeon)."]}